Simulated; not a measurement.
{"formula": "MgBeTe2", "space_group": "Pmn2_1", "property": "spontaneous polarisation and its reversal", "method": {"name": "r²SCAN+rVV10, by the Berry phase along a path from a relaxed non-polar structure, at 0 K", "program": "The DFT code, with our own scripts for that structure, the path, the branch and the barrier", "known_error": "The error of these figures isn't known, since our tests against measurement counted no such run."}, "notes": ["Of four far references that were found, DFT was given only the two that a learned potential, PET-OMat, chose after relaxing each itself. No value here is the potential's.", "References were sought only in the crystal's primitive cell. An antipolar order that needs a larger cell wasn't tried, and could lie far lower, even below the crystal.", "The search can miss a real ferroelectric, as in our tests it did NaNO₂, which reverses by turning its groups.", "The values leave out spin–orbit coupling.", "The remaining notes are on the crystal's structure and ground state.", "The gap in r²SCAN+rVV10 is typically 20 to 30% too narrow, by our tests.", "With spin–orbit coupling a gap in r²SCAN+rVV10 is usually too narrow, so it needn't be nearer the real one than the gap without."], "caution": "Some of these results are doubtful; see the notes after them.", "structure": {"cell": {"a": 4.21, "b": 8.663, "c": 6.021}, "sites": [["Mg", "2a", 0, 0.1397, 0], ["Be", "2a", 0, 0.6099, 0.0027], ["Te", "2a", 0, 0.3987, 0.2755], ["Te", "2a", 0, 0.8535, 0.2079]], "relaxed_in": "r²SCAN+rVV10", "starting_structure": "a calculated one from the Alexandria database"}, "values": {"spontaneous_polarisation_μC_per_cm2": null, "switching_barrier_upper_bound_meV_per_atom": null, "polar_well_depth_upper_bound_meV_per_atom": null, "ideal_switching_field_upper_bound_MV_per_cm": null}, "ground_state": {"method": "r²SCAN+rVV10", "program": "dft", "energy_above_hull_meV_per_atom": 49, "magnetic_order": "none"}, "notes_on_the_results": {"notes": ["This run failed a check, so its figures are only in these notes, as calculated, and aren't given as values. The route that was found is so long and so high that it says little of the crystal's own polarisation.", "The polarisation came out as 2.3 μC/cm², along +c. The polarisation is the change from the reference, a non-polar structure halfway to the reversed crystal, on the one branch that the Berry phase follows over 11 points of a path from there to the crystal, which are interpolated and not relaxed. It is the charge that this route carries, and one that moves other atoms, or turns whole molecules, can give another size or the opposite sign.", "Relaxed with its symmetry held, the reference has space group Pnnm, and came out 229 meV per atom above the crystal.", "With its own axes and origin, it has a = 6.691 Å, b = 7.396 Å and c = 4.39 Å, with Mg at 2a (0, 0, 0), Be at 2c (0, 0.5, 0) and Te at 4g (0.2741, 0.3219, 0).", "From the reference to the crystal, the crystal's sites move along the polarisation by Mg +0.05, Be +0.07, Te1 +0.35 and Te2 −0.35 Å, measured from the mean of the Te atoms. The largest shift in any direction is 1.61 Å, of Be.", "Barrier to reversal: at most 378 meV per atom, at 48% of the way from the crystal to the reference. The points between the two are interpolated and not relaxed, so the hump may be far smaller or absent on a better path, and another route could be easier. Without the hump, the barrier would be the reference's own height.", "No switching field is given, since the polarisation, as interpolated over 8 even steps, grows only slowly along part of the path, or falls there.", "The path has a gap at every point that was calculated, and the reference's is 1.68 eV.", "The search found only far references, which take a large shear, or a shift of over 1.2 Å for some atom or 0.56 Å as a root mean square. A real crystal may well not switch by so long a route.", "A path with a barrier of over 300 meV per atom doesn't show that a field could reverse the crystal."]}, "run_times": {"this_property": ["The learned potential PET-OMat, screening of polarisation-switching paths (8 atoms, 4 paths): 29 s on 4 vCPUs (AMD EPYC).", "r²SCAN+rVV10 relaxation, 6 runs (8 atoms): from 8 s (54 k-points, 2 steps) to 24 s (180 k-points, 4 steps) on 16 vCPUs, summing to 99 s.", "r²SCAN+rVV10 single point with band energies, 2 runs (8 atoms, 54 k-points): 6 s (bands at 113 k-points) and 15 s (bands at 80 k-points) on 16 vCPUs.", "r²SCAN+rVV10 single point with Berry-phase polarisation, 10 runs (8 atoms, 240 k-points): 10 to 24 s each on 16 vCPUs, summing to 2.7 min.", "r²SCAN+rVV10 single point with Berry-phase polarisation (8 atoms, 240 k-points): 34 s on 4 vCPUs (Intel Xeon).", "Together these used 79 vCPU-minutes."]}}